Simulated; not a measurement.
{"material": "Pm-3m HoMg(110) on I-4 Ni₃P(110)", "family": "joints between two conductors", "design": {"substrate": "Ni3P", "film": "HoMg", "fit": 1}, "method": "One abrupt interface between two stoichiometric slabs in vacuum, at 0 K, with the film strained to the substrate. Indices are on the axes of each space group's standard setting. Each crystal was relaxed beforehand in r²SCAN+rVV10 in VASP. The learned potential PET-MAD ranked its faces and endings, and with D3 chose the arrangement, and but for magnetic metals and some other magnets set the film's thinning and inner displacements and each slab's far face, which DFT holds as they are. r²SCAN+rVV10 in our DFT code (PAW, 480 eV, dipole correction) relaxed up to 6 Å on each side of the interface, and the same atoms of each slab alone, for up to three pairs of endings. The values are those of the pair with the highest work of separation less the cost of its two cuts, which is the potential's less what the bare slabs gain in DFT.", "check_against_measurements": {"summary": "The works were compared with published values for 30 pairs. The 6 pairs of solid elements, whose values rest on estimated surface energies, were 0.27 J/m² off (root mean square), but the 24 of a metal on a carbide, nitride or boride, mostly measured as liquid drops and then raised by 28% (the median by which the solid metals' calculated surface energies exceed their liquids' measured surface tensions), were 1.3 J/m² too high on average, and their differences hardly beat predicting none (1.15 against 1.26 J/m²). The work functions of 41 faces, nearly all of elements, were 0.31 eV off, and 0.11 eV too low on average. Works between other compounds, and the distance, are unchecked. About a fifth of the library was added after this comparison: most of its magnets, ordered alloys and semimetals, every crystal of over 24 atoms, and those with Pr, Nd or a noble gas.", "properties": {"work of separation": {"bar": "missed, with an error in a change of 1.18 J/m², against a bar of 0.45 and 1.44 for predicting no change", "least_change_taken_as_resolved": "1.45 J/m²"}, "contact potential": {"bar": "missed, with an error in a change of 0.41 eV, against a bar of 0.30 and 0.82 for predicting no change", "least_change_taken_as_resolved": "0.45 eV"}}}, "known_limit": "Where our DFT code holds a lanthanide's 4f shell in the core, it uses pslibrary's PAW files with an added f projector. That projector was set by agreement with VASP, so a repeat in VASP isn't wholly independent.", "warnings": ["The 4f electrons of Ho are held in the core, as for a trivalent atom, by pslibrary's PAW files with an added f projector that was set by agreement with VASP.", "Nothing tests how far the two crystals would react in time, or whether this interface could be grown. Other faces, endings or oxygen contents can give very different values."], "substrate": {"formula": "Ni3P", "space_group": "I-4", "lattice_lengths_A": [8.844, 8.844, 4.317], "face": "(110)", "cells_in_the_ending": 1, "outer_planes_before_relaxing": "Ni₂, NiP at 0.4 Å, P at 1.0 Å, Ni at 1.3 Å", "on_the_relaxed_bare_face": "each element's outermost atom lies at a depth of 0.0 Å for Ni and 0.2 Å for P", "bare_work_function_eV": 4.89}, "film": {"formula": "HoMg", "space_group": "Pm-3m", "lattice_lengths_A": [3.764, 3.764, 3.764], "face": "(110)", "cells_in_the_ending": 1, "outer_planes_before_relaxing": "HoMg, HoMg at 2.7 Å", "on_the_relaxed_bare_face": "each element's outermost atom lies at a depth of 0.0 Å for Mg and 0.2 Å for Ho", "note": "The lattice lengths are the unstrained crystal's, and the bare levels the strained film's.", "bare_work_function_eV": 3.75}, "fit": "4 cells of HoMg(110) on 3 of Ni₃P(110), with [1-1-1] along [1-1-1], in 81.0 Å² and 136 atoms; the film is strained by +1.8% and −0.7% in the plane and −0.3% along its normal", "values": {"work_of_separation_J_per_m2": 3.07, "shortest_distance_across_A": 2.5, "contact_potential_eV": -1.14}, "standard_errors": {}, "definitions": {"work_of_separation_J_per_m2": "The energy to part the interface into two relaxed slabs, with the film still strained.", "shortest_distance_across_A": "The shortest distance between an atom of the substrate and one of the film.", "contact_potential_eV": "The film's work function less the substrate's, on the bare faces that join."}, "search": ["the learned potential PET-MAD, with D3's dispersion, relaxed 32 placings, and has a work of separation of 3.10 J/m² for this one", "Ni₃P ends, before relaxing and in one cell of its face, in Ni₂, NiP at 0.4 Å, P at 1.0 Å, Ni at 1.3 Å", "HoMg ends, before relaxing and in one cell of its face, in HoMg, HoMg at 2.7 Å", "the potential has no spin, and was given Y in place of Ho"], "other_endings": [], "bonding": "shortest distance across 2.50 Å (Ho–Ni, the film's atom first); contacts within 1.17 times their covalent radii and 0.7 Å of both atoms' shortest: Ho–Ni 14.8 per nm² at 2.50–3.19 Å, Mg–Ni 12.3 per nm² at 2.55–2.95 Å, Mg–P 2.5 per nm² at 2.66–2.85 Å, Ho–P 4.9 per nm² at 2.70–3.14 Å", "structure": {"cell_A": [[-2.158, 6.254, 0.0], [-10.792, -6.254, 0.0], [0.0, 0.0, 38.4]], "symbols": "Ni Ni P Ni P Ni Ni Ni Ni Ni Ni P Ni P Ni Ni Ni Ni P Ni P Ni Ni Ni Ni Ni Ni P Ni P Ni Ni Ni Ni P Ni P Ni Ni Ni Ni Ni Ni P Ni P Ni Ni Ni Ni P Ni P Ni Ni Ni Ni Ni Ni P Ni P Ni Ni Ni Ni P Ni P Ni Ni Ni Ni Ni Ni P Ni P Ni Ni Ni Ni P Ni P Ni Ni Ni Ni Ni Ni P Ni P Ni Ni Ho Mg Ho Mg Ho Mg Ho Mg Ho Mg Ho Mg Ho Mg Ho Mg Ho Mg Ho Mg Ho Mg Ho Mg Ho Mg Ho Mg Ho Mg Ho Mg Ho Mg Ho Mg Ho Mg Ho Mg", "substrate_atoms": 96, "positions_from_the_learned_potential_A": [[-3.12, -0.89, 7.34], [-4.3, 2.96, 7.38], [-3.13, 4.74, 7.51], [-5.37, 0.66, 7.62], [-7.52, 1.2, 7.93], [-6.38, 3.03, 8.41], [-4.31, -0.67, 9.41], [-4.33, 4.32, 9.47], [-4.33, 1.93, 9.77], [-6.49, 0.71, 9.9], [-6.43, 3.34, 10.8], [-3.32, 5.22, 11.13], [-3.32, -0.63, 11.71], [-7.48, 1.64, 11.66], [-4.34, 3.45, 12.03], [-5.3, 1.04, 12.09], [-3.12, 5.22, 13.38], [-6.48, 2.83, 13.39], [-3.14, -1.63, 13.77], [-7.65, 0.67, 13.75], [-5.45, 1.06, 14.31], [-4.26, 2.94, 14.7], [-2.18, -0.63, 15.48], [-4.33, -1.89, 15.67], [-6.55, 2.0, 15.9], [-4.26, 0.71, 16.1], [-4.24, 3.45, 17.07], [-3.33, -0.99, 17.44], [-1.16, -0.52, 17.69], [-5.34, 1.72, 17.71], [-6.51, 3.53, 18.22], [-7.47, 1.15, 18.21], [-11.76, -0.89, 7.34], [-10.77, -3.3, 7.38], [-9.61, -1.52, 7.51], [-1.06, 0.66, 7.62], [-3.2, 1.2, 7.93], [-2.06, 3.03, 8.41], [-2.15, 5.59, 9.41], [-10.81, -1.93, 9.47], [-10.8, -4.32, 9.77], [-2.17, 0.71, 9.9], [-2.12, 3.34, 10.8], [-9.8, -1.03, 11.13], [-11.95, -0.63, 11.71], [-3.16, 1.64, 11.66], [-10.81, -2.8, 12.03], [-0.98, 1.04, 12.09], [-9.63, -1.03, 13.41], [-2.16, 2.85, 13.41], [-11.79, -1.6, 13.83], [-3.33, 0.69, 13.73], [-1.18, 1.1, 14.36], [-10.75, -3.29, 14.69], [-10.81, -0.65, 15.61], [-2.18, 4.36, 15.72], [-2.15, 1.98, 16.14], [-10.75, -5.51, 16.05], [-10.72, -2.94, 17.11], [-11.88, -1.1, 17.54], [-9.73, -0.59, 18.03], [-1.02, 1.65, 18.1], [-2.19, 3.48, 18.31], [-3.23, 1.02, 18.38], [-7.44, -0.89, 7.34], [-6.45, -3.3, 7.38], [-5.29, -1.52, 7.51], [-9.69, 0.66, 7.62], [-9.67, -5.05, 7.93], [-8.54, -3.22, 8.41], [-8.63, -0.67, 9.41], [-6.49, -1.93, 9.47], [-8.64, 1.93, 9.77], [-10.81, 0.71, 9.9], [-8.59, -2.91, 10.8], [-5.48, -1.03, 11.13], [-7.63, -0.63, 11.71], [-9.64, -4.61, 11.66], [-6.5, -2.8, 12.03], [-9.61, 1.04, 12.09], [-5.28, -1.04, 13.38], [-8.65, -3.41, 13.39], [-7.47, -1.61, 13.78], [-9.8, -5.57, 13.75], [-9.8, 1.07, 14.33], [-6.44, -3.32, 14.65], [-6.44, -0.65, 15.53], [-8.66, -1.9, 15.65], [-8.66, -4.25, 15.99], [-8.63, 0.66, 16.1], [-6.37, -2.86, 17.01], [-7.57, -1.0, 17.38], [-5.5, -0.45, 18.02], [-9.63, 1.62, 17.83], [-8.51, -2.8, 18.16], [-9.61, -5.23, 18.19], [-5.45, 2.53, 30.9], [-6.52, -3.73, 31.06], [-5.46, -2.16, 28.39], [-6.53, 0.97, 28.3], [-5.46, 2.53, 25.67], [-6.54, -3.72, 25.67], [-5.45, -2.23, 23.0], [-6.52, 0.88, 23.04], [-5.39, 2.27, 20.36], [-6.47, -3.6, 20.06], [-7.61, -0.6, 30.9], [-10.84, -0.6, 31.06], [-9.77, 0.96, 28.39], [-8.69, -2.16, 28.3], [-7.62, -0.59, 25.67], [-10.85, -0.59, 25.67], [-9.76, 1.08, 23.04], [-8.73, -2.08, 23.0], [-7.61, -0.64, 20.24], [-10.86, -0.08, 20.36], [-9.76, -3.73, 30.9], [-2.21, 2.53, 31.06], [-11.93, -2.16, 28.39], [-10.85, -5.29, 28.3], [-9.78, -3.72, 25.67], [-2.22, 2.53, 25.67], [-11.95, -2.03, 23.04], [-10.86, -5.13, 22.86], [-10.15, -3.23, 20.1], [-2.31, 2.34, 20.59], [-1.13, -0.6, 30.9], [-4.37, -0.6, 31.06], [-3.3, 0.96, 28.39], [-4.37, 4.09, 28.3], [-1.14, -0.59, 25.67], [-4.38, -0.59, 25.67], [-3.29, 0.81, 23.08], [-4.35, 3.97, 22.94], [-3.17, 5.57, 20.23], [-4.26, -0.82, 20.28]], "relaxed_positions_A": [[-3.12, -0.89, 7.34], [-4.3, 2.96, 7.38], [-3.13, 4.74, 7.51], [-5.37, 0.66, 7.62], [-7.52, 1.2, 7.93], [-6.38, 3.03, 8.41], [-4.31, -0.67, 9.41], [-4.33, 4.32, 9.47], [-4.33, 1.93, 9.77], [-6.49, 0.71, 9.9], [-6.43, 3.34, 10.8], [-3.32, 5.22, 11.13], [-3.32, -0.63, 11.71], [-7.48, 1.64, 11.66], [-4.34, 3.45, 12.03], [-5.3, 1.04, 12.09], [-3.12, 5.22, 13.4], [-6.48, 2.82, 13.41], [-3.14, -1.63, 13.79], [-7.64, 0.67, 13.76], [-5.44, 1.06, 14.33], [-4.26, 2.95, 14.72], [-2.18, -0.63, 15.5], [-4.34, -1.89, 15.68], [-6.52, 2.0, 15.94], [-4.26, 0.71, 16.13], [-4.25, 3.44, 17.1], [-3.33, -1.01, 17.47], [-1.17, -0.54, 17.72], [-5.34, 1.69, 17.75], [-6.5, 3.49, 18.26], [-7.48, 1.13, 18.24], [-11.76, -0.89, 7.34], [-10.77, -3.3, 7.38], [-9.61, -1.52, 7.51], [-1.06, 0.66, 7.62], [-3.2, 1.2, 7.93], [-2.06, 3.03, 8.41], [-2.15, 5.59, 9.41], [-10.81, -1.93, 9.47], [-10.8, -4.32, 9.77], [-2.17, 0.71, 9.9], [-2.12, 3.34, 10.8], [-9.8, -1.03, 11.13], [-11.95, -0.63, 11.71], [-3.16, 1.64, 11.66], [-10.81, -2.8, 12.03], [-0.98, 1.04, 12.09], [-9.64, -1.03, 13.41], [-2.16, 2.83, 13.42], [-11.8, -1.61, 13.83], [-3.32, 0.68, 13.75], [-1.17, 1.09, 14.38], [-10.74, -3.29, 14.7], [-10.81, -0.65, 15.61], [-2.19, 4.35, 15.72], [-2.17, 1.97, 16.14], [-10.75, -5.49, 16.1], [-10.71, -2.93, 17.11], [-11.87, -1.08, 17.53], [-9.72, -0.59, 18.04], [-1.03, 1.64, 18.11], [-2.18, 3.49, 18.27], [-3.24, 1.01, 18.43], [-7.44, -0.89, 7.34], [-6.45, -3.3, 7.38], [-5.29, -1.52, 7.51], [-9.69, 0.66, 7.62], [-9.67, -5.05, 7.93], [-8.54, -3.22, 8.41], [-8.63, -0.67, 9.41], [-6.49, -1.93, 9.47], [-8.64, 1.93, 9.77], [-10.81, 0.71, 9.9], [-8.59, -2.91, 10.8], [-5.48, -1.03, 11.13], [-7.63, -0.63, 11.71], [-9.64, -4.61, 11.66], [-6.5, -2.8, 12.03], [-9.61, 1.04, 12.09], [-5.29, -1.04, 13.39], [-8.65, -3.42, 13.41], [-7.48, -1.62, 13.79], [-9.81, -5.58, 13.77], [-9.79, 1.07, 14.34], [-6.43, -3.31, 14.68], [-6.45, -0.65, 15.54], [-8.66, -1.9, 15.67], [-8.66, -4.26, 16.01], [-8.63, 0.68, 16.12], [-6.36, -2.87, 17.04], [-7.57, -1.01, 17.4], [-5.49, -0.48, 18.03], [-9.65, 1.62, 17.85], [-8.53, -2.8, 18.18], [-9.62, -5.24, 18.23], [-5.43, 2.49, 30.85], [-6.51, -3.76, 31.01], [-5.44, -2.2, 28.34], [-6.52, 0.93, 28.25], [-5.44, 2.5, 25.62], [-6.52, -3.75, 25.62], [-5.44, -2.25, 22.98], [-6.51, 0.85, 23.03], [-5.41, 2.25, 20.39], [-6.48, -3.62, 20.1], [-7.59, -0.64, 30.85], [-10.83, -0.63, 31.01], [-9.76, 0.93, 28.34], [-8.68, -2.19, 28.25], [-7.6, -0.63, 25.62], [-10.84, -0.63, 25.62], [-9.73, 1.01, 23.05], [-8.71, -2.15, 22.97], [-7.62, -0.65, 20.25], [-10.86, -0.09, 20.36], [-9.75, -3.76, 30.85], [-2.19, 2.49, 31.01], [-11.92, -2.2, 28.34], [-10.83, -5.32, 28.25], [-9.76, -3.75, 25.62], [-2.21, 2.5, 25.62], [-11.95, -2.05, 22.98], [-10.84, -5.16, 22.82], [-10.15, -3.22, 20.08], [-2.32, 2.36, 20.55], [-1.12, -0.64, 30.85], [-4.35, -0.63, 31.01], [-3.28, 0.93, 28.34], [-4.36, 4.06, 28.25], [-1.13, -0.63, 25.62], [-4.36, -0.63, 25.62], [-3.27, 0.79, 23.02], [-4.35, 3.97, 22.91], [-3.17, 5.57, 20.22], [-4.28, -0.84, 20.29]], "largest_force_eV_per_A": 0.029}, "run_times": ["structure search with the learned potential PET-MAD and D3 (136 atoms): 265 s on 16 vCPUs (AMD EPYC).", "r²SCAN+rVV10 relaxation of a slab in our DFT code, 3 runs (40 to 136 atoms): 46 to 637 s each on 16 vCPUs (AMD EPYC).", "r²SCAN+rVV10 single point of a slab in our DFT code, 3 runs (40 to 136 atoms): 28 to 780 s each on 16 vCPUs (AMD EPYC)."]}